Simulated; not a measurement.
{"material": "amorphous La₁O₁.₂₉N₀.₁₄ on GaN", "family": "amorphous insulators on GaN and silicon carbide", "design": {"channel": "GaN", "host": "La", "guest": null, "share": 0.3, "nitrogen": 0.1}, "what": "one periodic stack of partly crystallised La₁O₁.₂₉N₀.₁₄ and GaN(0001), with two interfaces", "formula": "Ga120La40H18N126O60", "method": "Quenched from the melt with the learned potential PET-MAD, and partly relaxed in r²SCAN with the channel's inner planes held. The barriers use this stack's line-up, HSE06 edges for the channel, and dielectric-dependent PBE0 edges for the vibrating glass. The channel is two mirrored halves, whose backs are capped with hydrogen and face each other across a gap.", "check_against_measurements": {"summary": "Barriers for holes were compared with 18 photoemission values from three groups, mostly of simple oxides on GaN. A change of insulator within one group's values was 0.63 eV off, against 1.03 eV for predicting no change, but among the metal oxides alone it was hardly better than predicting no change. Barriers for electrons failed the same check (1.6 eV off, no better than no change), and oxynitrides, the interface's own dipole and the other properties are unchecked.", "properties": {"barrier for holes": {"bar": "missed, with an error in a change of 0.63 eV, where 0.5 was allowed and predicting no change gives 1.03", "least_change_taken_as_resolved": "0.65 eV"}}, "failed": {"barrier for electrons": "an error in a change of 1.63 eV, against a bar of 0.50 and 1.60 for predicting no change"}}, "known_limit": "Against 12 measured cases on GaN and SiC, ten of this method's conduction edges were within about 0.8 eV, as often high as low. MgO's was about 3 eV too low, and that of an oxide of Al and Ti 1.5 eV too high. So a change in the barrier for electrons between insulators was no better than predicting none.", "caveats": ["By our own rule, a cell is partly crystallised if its cations' strongest Bragg peak is over half a perfect crystal's. Glassy ones have 0.15 to 0.4 of it, and some lie between.", "The hybrid's gaps of these glasses can miss those of real films by about 2 eV either way. Silica's is 9.9 eV against a measured 8.9 (Afanas'ev and Stesmans, 2000), and MgO's barriers on GaN are 2.3 eV for holes and 0.1 for electrons, against a measured 1.2 and 2.8 (Supardan and colleagues, 2019)."], "caution": "Some of these results are doubtful; see the notes after them.", "against_photoemission": "This very pair wasn't compared. In the check's La₂O₃ on GaN, the barrier for holes is 0.97 eV below one group's measured value. Nitrogen moves the valence edge, and this design may miss by another amount.", "quench_ps": 13.8, "partly_crystallised": true, "strongest_bragg_peak_of_the_cations": 0.608, "barriers_ev": {"electrons": 1.171, "holes": -0.407}, "r2scan_gap_at_one_k_point_ev": 1.587, "largest_force_left_ev_angstrom": 0.187, "structure_from_learned_potential": {"lattice_angstrom": [[9.567, 5.524, 0.0], [-9.567, 5.524, 0.0], [0.0, 0.0, 49.312]], "sites_fractional": [["Ga", 0.0043, 0.4971, 0.5694], ["Ga", 0.1684, 0.835, 0.5706], ["Ga", 0.9977, 0.0176, 0.5668], ["Ga", 0.1472, 0.3123, 0.5684], ["Ga", 0.3292, 0.6615, 0.5622], ["Ga", 0.3343, 0.1645, 0.5695], ["Ga", 0.5006, 0.4961, 0.57], ["Ga", 0.6607, 0.8267, 0.5673], ["Ga", 0.499, 0.998, 0.5728], ["Ga", 0.6783, 0.3306, 0.5703], ["Ga", 0.8367, 0.6697, 0.5713], ["Ga", 0.8532, 0.169, 0.5658], ["N", 0.1654, 0.6681, 0.5558], ["N", 0.3369, 0.9989, 0.5571], ["N", 0.1743, 0.1667, 0.5536], ["N", 0.3255, 0.4895, 0.5581], ["N", 0.4948, 0.831, 0.5558], ["N", 0.506, 0.3306, 0.5574], ["N", 0.6665, 0.6622, 0.5562], ["N", 0.824, 0.991, 0.5533], ["N", 0.6732, 0.1597, 0.5575], ["N", 0.8397, 0.5042, 0.5572], ["N", 0.0012, 0.8423, 0.5581], ["N", 0.0027, 0.3392, 0.5526], ["Ga", 0.1645, 0.6669, 0.5157], ["Ga", 0.3341, 0.9999, 0.5172], ["Ga", 0.1683, 0.1665, 0.5151], ["Ga", 0.3325, 0.4966, 0.5162], ["Ga", 0.501, 0.8357, 0.5157], ["Ga", 0.5009, 0.3324, 0.5172], ["Ga", 0.6675, 0.6658, 0.5166], ["Ga", 0.8323, 0.9988, 0.5147], ["Ga", 0.6669, 0.1654, 0.5171], ["Ga", 0.8338, 0.5005, 0.5171], ["Ga", 0.9999, 0.8344, 0.5173], ["Ga", 0.0004, 0.3347, 0.5145], ["N", 0.0, 0.5, 0.5033], ["N", 0.1667, 0.8333, 0.5033], ["N", 0.0, 0.0, 0.5033], ["N", 0.1667, 0.3333, 0.5033], ["N", 0.3333, 0.6667, 0.5033], ["N", 0.3333, 0.1667, 0.5033], ["N", 0.5, 0.5, 0.5033], ["N", 0.6667, 0.8333, 0.5033], ["N", 0.5, 0.0, 0.5033], ["N", 0.6667, 0.3333, 0.5033], ["N", 0.8333, 0.6667, 0.5033], ["N", 0.8333, 0.1667, 0.5033], ["Ga", 0.0, 0.5, 0.4636], ["Ga", 0.1667, 0.8333, 0.4636], ["Ga", 0.0, 0.0, 0.4636], ["Ga", 0.1667, 0.3333, 0.4636], ["Ga", 0.3333, 0.6667, 0.4636], ["Ga", 0.3333, 0.1667, 0.4636], ["Ga", 0.5, 0.5, 0.4636], ["Ga", 0.6667, 0.8333, 0.4636], ["Ga", 0.5, 0.0, 0.4636], ["Ga", 0.6667, 0.3333, 0.4636], ["Ga", 0.8333, 0.6667, 0.4636], ["Ga", 0.8333, 0.1667, 0.4636], ["N", 0.1667, 0.6667, 0.4507], ["N", 0.3333, 1.0, 0.4507], ["N", 0.1667, 0.1667, 0.4507], ["N", 0.3333, 0.5, 0.4507], ["N", 0.5, 0.8333, 0.4507], ["N", 0.5, 0.3333, 0.4507], ["N", 0.6667, 0.6667, 0.4507], ["N", 0.8333, 1.0, 0.4507], ["N", 0.6667, 0.1667, 0.4507], ["N", 0.8333, 0.5, 0.4507], ["N", 0.0, 0.8333, 0.4507], ["N", 1.0, 0.3333, 0.4507], ["Ga", 0.1667, 0.6667, 0.411], ["Ga", 0.3333, 1.0, 0.411], ["Ga", 0.1667, 0.1667, 0.411], ["Ga", 0.3333, 0.5, 0.411], ["Ga", 0.5, 0.8333, 0.411], ["Ga", 0.5, 0.3333, 0.411], ["Ga", 0.6667, 0.6667, 0.411], ["Ga", 0.8333, 1.0, 0.411], ["Ga", 0.6667, 0.1667, 0.411], ["Ga", 0.8333, 0.5, 0.411], ["Ga", 0.0, 0.8333, 0.411], ["Ga", 1.0, 0.3333, 0.411], ["N", 0.0, 0.5, 0.398], ["N", 0.1667, 0.8333, 0.398], ["N", 0.0, 0.0, 0.398], ["N", 0.1667, 0.3333, 0.398], ["N", 0.3333, 0.6667, 0.398], ["N", 0.3333, 0.1667, 0.398], ["N", 0.5, 0.5, 0.398], ["N", 0.6667, 0.8333, 0.398], ["N", 0.5, 0.0, 0.398], ["N", 0.6667, 0.3333, 0.398], ["N", 0.8333, 0.6667, 0.398], ["N", 0.8333, 0.1667, 0.398], ["Ga", 0.0, 0.5, 0.3583], ["Ga", 0.1667, 0.8333, 0.3583], ["Ga", 0.0, 0.0, 0.3583], ["Ga", 0.1667, 0.3333, 0.3583], ["Ga", 0.3333, 0.6667, 0.3583], ["Ga", 0.3333, 0.1667, 0.3583], ["Ga", 0.5, 0.5, 0.3583], ["Ga", 0.6667, 0.8333, 0.3583], ["Ga", 0.5, 0.0, 0.3583], ["Ga", 0.6667, 0.3333, 0.3583], ["Ga", 0.8333, 0.6667, 0.3583], ["Ga", 0.8333, 0.1667, 0.3583], ["N", 0.1667, 0.6667, 0.3453], ["N", 0.3333, 1.0, 0.3453], ["N", 0.1667, 0.1667, 0.3453], ["N", 0.3333, 0.5, 0.3453], ["N", 0.5, 0.8333, 0.3453], ["N", 0.5, 0.3333, 0.3453], ["N", 0.6667, 0.6667, 0.3453], ["N", 0.8333, 1.0, 0.3453], ["N", 0.6667, 0.1667, 0.3453], ["N", 0.8333, 0.5, 0.3453], ["N", 0.0, 0.8333, 0.3453], ["N", 1.0, 0.3333, 0.3453], ["H", 0.3333, 1.0, 0.3246], ["H", 0.1667, 0.1667, 0.3246], ["H", 0.3333, 0.5, 0.3246], ["H", 0.5, 0.8333, 0.3246], ["H", 0.6667, 0.6667, 0.3246], ["H", 0.6667, 0.1667, 0.3246], ["H", 0.8333, 0.5, 0.3246], ["H", 0.0, 0.8333, 0.3246], ["H", 1.0, 0.3333, 0.3246], ["Ga", 0.9984, 0.504, 0.9995], ["Ga", 0.171, 0.8365, 0.9987], ["Ga", 0.9958, 0.0089, 0.9984], ["Ga", 0.1597, 0.3325, 0.0002], ["Ga", 0.3398, 0.6679, 0.9986], ["Ga", 0.3283, 0.1685, 0.999], ["Ga", 0.5, 0.4996, 0.0101], ["Ga", 0.6714, 0.8308, 0.0007], ["Ga", 0.5001, 0.9956, 0.0002], ["Ga", 0.6638, 0.3365, 0.9992], ["Ga", 0.835, 0.6692, 0.0072], ["Ga", 0.826, 0.1673, 0.9975], ["N", 0.1715, 0.6688, 0.012], ["N", 0.3346, 0.0037, 0.0124], ["N", 0.1648, 0.1691, 0.0132], ["N", 0.3317, 0.4993, 0.0134], ["N", 0.5031, 0.8306, 0.0133], ["N", 0.4967, 0.3307, 0.0139], ["N", 0.6676, 0.6647, 0.0162], ["N", 0.8301, 0.0034, 0.013], ["N", 0.6624, 0.1695, 0.0124], ["N", 0.8301, 0.4997, 0.0139], ["N", 0.0015, 0.8392, 0.0116], ["N", 0.9942, 0.3351, 0.0124], ["Ga", 0.1675, 0.6671, 0.0519], ["Ga", 0.3341, 0.0007, 0.0521], ["Ga", 0.1668, 0.1671, 0.0525], ["Ga", 0.3299, 0.5, 0.0537], ["Ga", 0.5001, 0.833, 0.0526], ["Ga", 0.4996, 0.3296, 0.0538], ["Ga", 0.6677, 0.6687, 0.0556], ["Ga", 0.8336, 0.0016, 0.0523], ["Ga", 0.6667, 0.1665, 0.052], ["Ga", 0.833, 0.4978, 0.0536], ["Ga", 0.0031, 0.837, 0.0528], ["Ga", 0.9982, 0.3328, 0.0521], ["N", 0.0, 0.5, 0.0656], ["N", 0.1667, 0.8333, 0.0656], ["N", 0.0, 0.0, 0.0656], ["N", 0.1667, 0.3333, 0.0656], ["N", 0.3333, 0.6667, 0.0656], ["N", 0.3333, 0.1667, 0.0656], ["N", 0.5, 0.5, 0.0656], ["N", 0.6667, 0.8333, 0.0656], ["N", 0.5, 0.0, 0.0656], ["N", 0.6667, 0.3333, 0.0656], ["N", 0.8333, 0.6667, 0.0656], ["N", 0.8333, 0.1667, 0.0656], ["Ga", 0.0, 0.5, 0.1053], ["Ga", 0.1667, 0.8333, 0.1053], ["Ga", 0.0, 0.0, 0.1053], ["Ga", 0.1667, 0.3333, 0.1053], ["Ga", 0.3333, 0.6667, 0.1053], ["Ga", 0.3333, 0.1667, 0.1053], ["Ga", 0.5, 0.5, 0.1053], ["Ga", 0.6667, 0.8333, 0.1053], ["Ga", 0.5, 0.0, 0.1053], ["Ga", 0.6667, 0.3333, 0.1053], ["Ga", 0.8333, 0.6667, 0.1053], ["Ga", 0.8333, 0.1667, 0.1053], ["N", 0.1667, 0.6667, 0.1183], ["N", 0.3333, 1.0, 0.1183], ["N", 0.1667, 0.1667, 0.1183], ["N", 0.3333, 0.5, 0.1183], ["N", 0.5, 0.8333, 0.1183], ["N", 0.5, 0.3333, 0.1183], ["N", 0.6667, 0.6667, 0.1183], ["N", 0.8333, 1.0, 0.1183], ["N", 0.6667, 0.1667, 0.1183], ["N", 0.8333, 0.5, 0.1183], ["N", 0.0, 0.8333, 0.1183], ["N", 1.0, 0.3333, 0.1183], ["Ga", 0.1667, 0.6667, 0.158], ["Ga", 0.3333, 1.0, 0.158], ["Ga", 0.1667, 0.1667, 0.158], ["Ga", 0.3333, 0.5, 0.158], ["Ga", 0.5, 0.8333, 0.158], ["Ga", 0.5, 0.3333, 0.158], ["Ga", 0.6667, 0.6667, 0.158], ["Ga", 0.8333, 1.0, 0.158], ["Ga", 0.6667, 0.1667, 0.158], ["Ga", 0.8333, 0.5, 0.158], ["Ga", 0.0, 0.8333, 0.158], ["Ga", 1.0, 0.3333, 0.158], ["N", 0.0, 0.5, 0.171], ["N", 0.1667, 0.8333, 0.171], ["N", 0.0, 0.0, 0.171], ["N", 0.1667, 0.3333, 0.171], ["N", 0.3333, 0.6667, 0.171], ["N", 0.3333, 0.1667, 0.171], ["N", 0.5, 0.5, 0.171], ["N", 0.6667, 0.8333, 0.171], ["N", 0.5, 0.0, 0.171], ["N", 0.6667, 0.3333, 0.171], ["N", 0.8333, 0.6667, 0.171], ["N", 0.8333, 0.1667, 0.171], ["Ga", 0.0, 0.5, 0.2107], ["Ga", 0.1667, 0.8333, 0.2107], ["Ga", 0.0, 0.0, 0.2107], ["Ga", 0.1667, 0.3333, 0.2107], ["Ga", 0.3333, 0.6667, 0.2107], ["Ga", 0.3333, 0.1667, 0.2107], ["Ga", 0.5, 0.5, 0.2107], ["Ga", 0.6667, 0.8333, 0.2107], ["Ga", 0.5, 0.0, 0.2107], ["Ga", 0.6667, 0.3333, 0.2107], ["Ga", 0.8333, 0.6667, 0.2107], ["Ga", 0.8333, 0.1667, 0.2107], ["N", 0.1667, 0.6667, 0.2237], ["N", 0.3333, 1.0, 0.2237], ["N", 0.1667, 0.1667, 0.2237], ["N", 0.3333, 0.5, 0.2237], ["N", 0.5, 0.8333, 0.2237], ["N", 0.5, 0.3333, 0.2237], ["N", 0.6667, 0.6667, 0.2237], ["N", 0.8333, 1.0, 0.2237], ["N", 0.6667, 0.1667, 0.2237], ["N", 0.8333, 0.5, 0.2237], ["N", 0.0, 0.8333, 0.2237], ["N", 1.0, 0.3333, 0.2237], ["H", 0.3333, 1.0, 0.2443], ["H", 0.1667, 0.1667, 0.2443], ["H", 0.3333, 0.5, 0.2443], ["H", 0.5, 0.8333, 0.2443], ["H", 0.6667, 0.6667, 0.2443], ["H", 0.6667, 0.1667, 0.2443], ["H", 0.8333, 0.5, 0.2443], ["H", 0.0, 0.8333, 0.2443], ["H", 1.0, 0.3333, 0.2443], ["O", 0.5039, 0.971, 0.9633], ["O", 0.9952, 0.4963, 0.8087], ["O", 0.795, 0.4613, 0.6618], ["N", 0.7082, 0.0539, 0.8169], ["O", 0.1713, 0.5603, 0.6595], ["O", 0.6978, 0.3174, 0.6068], ["O", 0.185, 0.8513, 0.9618], ["O", 0.9066, 0.2267, 0.6577], ["La", 0.9765, 0.4705, 0.868], ["La", 0.9609, 0.234, 0.8123], ["O", 0.1416, 0.8676, 0.6593], ["La", 0.7296, 0.2479, 0.681], ["La", 0.8348, 0.8023, 0.7525], ["N", 0.2074, 0.6539, 0.8588], ["O", 0.5072, 0.5029, 0.607], ["La", 0.6751, 0.8229, 0.8165], ["La", 0.2696, 0.8892, 0.8758], ["O", 0.3191, 0.8417, 0.7046], ["La", 0.9895, 0.2347, 0.9328], ["O", 0.2124, 0.1019, 0.7203], ["O", 0.2358, 0.3866, 0.9061], ["La", 0.7916, 0.5174, 0.8168], ["O", 0.8582, 0.9271, 0.6423], ["O", 0.8525, 0.7583, 0.8259], ["La", 0.0958, 0.9899, 0.626], ["La", 0.2236, 0.598, 0.7044], ["O", 0.7428, 0.3148, 0.8453], ["La", 0.2408, 0.6693, 0.8119], ["O", 0.9466, 0.2776, 0.7657], ["La", 0.1827, 0.6718, 0.9361], ["La", 0.719, 0.0858, 0.8662], ["O", 0.2155, 0.6592, 0.7607], ["La", 0.3383, 0.2912, 0.6919], ["O", 0.7936, 0.5535, 0.7682], ["O", 0.1408, 0.1698, 0.6595], ["La", 0.1295, 0.9929, 0.9346], ["O", 0.3349, 0.1925, 0.9617], ["La", 0.3979, 0.614, 0.8761], ["La", 0.8181, 0.4882, 0.93], ["O", 0.9924, 0.0441, 0.9027], ["La", 0.2992, 0.8943, 0.7548], ["O", 0.5054, 0.9973, 0.6106], ["O", 0.1655, 0.3591, 0.9634], ["La", 0.4987, 0.1434, 0.9393], ["O", 0.5219, 0.6228, 0.9149], ["La", 0.3767, 0.4399, 0.942], ["La", 0.0821, 0.9617, 0.8082], ["La", 0.5261, 0.3209, 0.6292], ["O", 0.0274, 0.6114, 0.7128], ["O", 0.1585, 0.8212, 0.6075], ["La", 0.7268, 0.0524, 0.7603], ["O", 0.8466, 0.6778, 0.6091], ["O", 0.4054, 0.3958, 0.8591], ["O", 0.0671, 0.783, 0.9071], ["O", 0.6871, 0.7779, 0.9666], ["O", 0.4949, 0.0663, 0.8602], ["O", 0.1057, 0.9587, 0.8558], ["La", 0.9106, 0.0308, 0.6828], ["O", 0.3861, 0.8055, 0.9067], ["O", 0.2903, 0.9046, 0.8046], ["O", 0.0765, 0.8738, 0.76], ["O", 0.6461, 0.8229, 0.7686], ["La", 0.5236, 0.1109, 0.8139], ["La", 0.6744, 0.6909, 0.6334], ["O", 0.6332, 0.007, 0.6653], ["La", 0.5688, 0.3165, 0.8724], ["O", 0.364, 0.6551, 0.9614], ["O", 0.5259, 0.0838, 0.7644], ["O", 0.981, 0.5433, 0.9643], ["La", 0.0049, 0.6173, 0.6351], ["La", 0.1126, 0.3521, 0.6362], ["La", 0.7226, 0.5449, 0.6977], ["O", 0.4352, 0.6408, 0.8249], ["O", 0.9222, 0.0098, 0.7857], ["La", 0.7389, 0.0547, 0.6231], ["O", 0.0445, 0.4792, 0.6052], ["La", 0.0981, 0.8555, 0.7043], ["O", 0.484, 0.1705, 0.6683], ["La", 0.3901, 0.4088, 0.8135], ["O", 0.6475, 0.8341, 0.6041], ["O", 0.8115, 0.1748, 0.9607], ["La", 0.5856, 0.3271, 0.7556], ["La", 0.1675, 0.199, 0.8712], ["O", 0.7516, 0.3386, 0.7246], ["O", 0.3107, 0.1611, 0.6069], ["O", 0.5123, 0.419, 0.7243], ["La", 0.8867, 0.8064, 0.8758], ["O", 0.6458, 0.3598, 0.9626], ["N", 0.8562, 0.7893, 0.7038], ["La", 0.967, 0.4976, 0.7551], ["O", 0.8844, 0.046, 0.7295], ["O", 0.5423, 0.4896, 0.6655], ["La", 0.0984, 0.1936, 0.748], ["O", 0.967, 0.2467, 0.8612], ["O", 0.6753, 0.27, 0.9079], ["La", 0.3962, 0.9402, 0.6552], ["O", 0.0019, 0.0457, 0.9625], ["O", 0.7945, 0.5508, 0.8784], ["O", 0.19, 0.3628, 0.7145], ["N", 0.5578, 0.3437, 0.8049], ["O", 0.3352, 0.1249, 0.9025], ["N", 0.167, 0.2132, 0.817], ["La", 0.5755, 0.8334, 0.9371], ["O", 0.9929, 0.4524, 0.9137], ["O", 0.6948, 0.8608, 0.8654], ["N", 0.9997, 0.167, 0.5949]]}, "structure_after_r2scan": {"lattice_angstrom": [[9.567, 5.524, 0.0], [-9.567, 5.524, 0.0], [0.0, 0.0, 49.312]], "sites_fractional": [["Ga", 0.0031, 0.4972, 0.569], ["Ga", 0.1698, 0.8349, 0.5708], ["Ga", 0.9964, 0.0174, 0.5663], ["Ga", 0.1465, 0.3118, 0.5684], ["Ga", 0.3291, 0.6615, 0.5629], ["Ga", 0.3349, 0.164, 0.5693], ["Ga", 0.5017, 0.4958, 0.5702], ["Ga", 0.6596, 0.8252, 0.5674], ["Ga", 0.4996, 0.998, 0.5724], ["Ga", 0.6781, 0.3305, 0.57], ["Ga", 0.8364, 0.6695, 0.5712], ["Ga", 0.8529, 0.1692, 0.5662], ["N", 0.1655, 0.6678, 0.5556], ["N", 0.3371, 0.9984, 0.5566], ["N", 0.174, 0.1663, 0.5535], ["N", 0.3262, 0.4897, 0.5582], ["N", 0.4947, 0.8302, 0.5557], ["N", 0.506, 0.3304, 0.557], ["N", 0.6668, 0.662, 0.556], ["N", 0.8224, 0.9903, 0.5533], ["N", 0.6735, 0.1599, 0.5572], ["N", 0.8392, 0.5045, 0.5568], ["N", 0.0018, 0.8425, 0.5581], ["N", 0.0027, 0.3394, 0.5525], ["Ga", 0.1647, 0.667, 0.5159], ["Ga", 0.3341, 0.9998, 0.5172], ["Ga", 0.1685, 0.1667, 0.5152], ["Ga", 0.3324, 0.4966, 0.5166], ["Ga", 0.5008, 0.8355, 0.516], ["Ga", 0.501, 0.3325, 0.5173], ["Ga", 0.6676, 0.666, 0.5167], ["Ga", 0.8319, 0.9987, 0.5148], ["Ga", 0.6671, 0.1653, 0.5173], ["Ga", 0.8338, 0.5007, 0.5172], ["Ga", 0.0, 0.8345, 0.5175], ["Ga", 0.0003, 0.3346, 0.5146], ["N", 0.0, 0.5, 0.5033], ["N", 0.1667, 0.8333, 0.5033], ["N", 0.0, 0.0, 0.5033], ["N", 0.1667, 0.3333, 0.5033], ["N", 0.3333, 0.6667, 0.5033], ["N", 0.3333, 0.1667, 0.5033], ["N", 0.5, 0.5, 0.5033], ["N", 0.6667, 0.8333, 0.5033], ["N", 0.5, 0.0, 0.5033], ["N", 0.6667, 0.3333, 0.5033], ["N", 0.8333, 0.6667, 0.5033], ["N", 0.8333, 0.1667, 0.5033], ["Ga", 0.0, 0.5, 0.4636], ["Ga", 0.1667, 0.8333, 0.4636], ["Ga", 0.0, 0.0, 0.4636], ["Ga", 0.1667, 0.3333, 0.4636], ["Ga", 0.3333, 0.6667, 0.4636], ["Ga", 0.3333, 0.1667, 0.4636], ["Ga", 0.5, 0.5, 0.4636], ["Ga", 0.6667, 0.8333, 0.4636], ["Ga", 0.5, 0.0, 0.4636], ["Ga", 0.6667, 0.3333, 0.4636], ["Ga", 0.8333, 0.6667, 0.4636], ["Ga", 0.8333, 0.1667, 0.4636], ["N", 0.1667, 0.6667, 0.4507], ["N", 0.3333, 1.0, 0.4507], ["N", 0.1667, 0.1667, 0.4507], ["N", 0.3333, 0.5, 0.4507], ["N", 0.5, 0.8333, 0.4507], ["N", 0.5, 0.3333, 0.4507], ["N", 0.6667, 0.6667, 0.4507], ["N", 0.8333, 1.0, 0.4507], ["N", 0.6667, 0.1667, 0.4507], ["N", 0.8333, 0.5, 0.4507], ["N", 0.0, 0.8333, 0.4507], ["N", 1.0, 0.3333, 0.4507], ["Ga", 0.1667, 0.6667, 0.411], ["Ga", 0.3333, 1.0, 0.411], ["Ga", 0.1667, 0.1667, 0.411], ["Ga", 0.3333, 0.5, 0.411], ["Ga", 0.5, 0.8333, 0.411], ["Ga", 0.5, 0.3333, 0.411], ["Ga", 0.6667, 0.6667, 0.411], ["Ga", 0.8333, 1.0, 0.411], ["Ga", 0.6667, 0.1667, 0.411], ["Ga", 0.8333, 0.5, 0.411], ["Ga", 0.0, 0.8333, 0.411], ["Ga", 1.0, 0.3333, 0.411], ["N", 0.0, 0.5, 0.398], ["N", 0.1667, 0.8333, 0.398], ["N", 0.0, 0.0, 0.398], ["N", 0.1667, 0.3333, 0.398], ["N", 0.3333, 0.6667, 0.398], ["N", 0.3333, 0.1667, 0.398], ["N", 0.5, 0.5, 0.398], ["N", 0.6667, 0.8333, 0.398], ["N", 0.5, 0.0, 0.398], ["N", 0.6667, 0.3333, 0.398], ["N", 0.8333, 0.6667, 0.398], ["N", 0.8333, 0.1667, 0.398], ["Ga", 0.0, 0.5, 0.3583], ["Ga", 0.1667, 0.8333, 0.3583], ["Ga", 0.0, 0.0, 0.3583], ["Ga", 0.1667, 0.3333, 0.3583], ["Ga", 0.3333, 0.6667, 0.3583], ["Ga", 0.3333, 0.1667, 0.3583], ["Ga", 0.5, 0.5, 0.3583], ["Ga", 0.6667, 0.8333, 0.3583], ["Ga", 0.5, 0.0, 0.3583], ["Ga", 0.6667, 0.3333, 0.3583], ["Ga", 0.8333, 0.6667, 0.3583], ["Ga", 0.8333, 0.1667, 0.3583], ["N", 0.1667, 0.6667, 0.3453], ["N", 0.3333, 1.0, 0.3453], ["N", 0.1667, 0.1667, 0.3453], ["N", 0.3333, 0.5, 0.3453], ["N", 0.5, 0.8333, 0.3453], ["N", 0.5, 0.3333, 0.3453], ["N", 0.6667, 0.6667, 0.3453], ["N", 0.8333, 1.0, 0.3453], ["N", 0.6667, 0.1667, 0.3453], ["N", 0.8333, 0.5, 0.3453], ["N", 0.0, 0.8333, 0.3453], ["N", 1.0, 0.3333, 0.3453], ["H", 0.3333, 1.0, 0.3246], ["H", 0.1667, 0.1667, 0.3246], ["H", 0.3333, 0.5, 0.3246], ["H", 0.5, 0.8333, 0.3246], ["H", 0.6667, 0.6667, 0.3246], ["H", 0.6667, 0.1667, 0.3246], ["H", 0.8333, 0.5, 0.3246], ["H", 0.0, 0.8333, 0.3246], ["H", 1.0, 0.3333, 0.3246], ["Ga", 0.9985, 0.505, 0.9991], ["Ga", 0.1732, 0.8364, 0.998], ["Ga", 0.9951, 0.0088, 0.9983], ["Ga", 0.1601, 0.3328, 0.0004], ["Ga", 0.3386, 0.6674, 0.9987], ["Ga", 0.3272, 0.1647, 0.9985], ["Ga", 0.5014, 0.5014, 0.0094], ["Ga", 0.6715, 0.833, 0.0001], ["Ga", 0.5051, 0.9951, 0.0007], ["Ga", 0.6576, 0.3301, 0.9987], ["Ga", 0.835, 0.6679, 0.0051], ["Ga", 0.8296, 0.1772, 0.9976], ["N", 0.1713, 0.6697, 0.0123], ["N", 0.3374, 0.0028, 0.0124], ["N", 0.1645, 0.1678, 0.0132], ["N", 0.3323, 0.4994, 0.0136], ["N", 0.5028, 0.8283, 0.0139], ["N", 0.4938, 0.3302, 0.0137], ["N", 0.6695, 0.6663, 0.0158], ["N", 0.8304, 0.0078, 0.0124], ["N", 0.6637, 0.1697, 0.0132], ["N", 0.8266, 0.4968, 0.0132], ["N", 0.0023, 0.8386, 0.0111], ["N", 0.998, 0.3393, 0.0131], ["Ga", 0.1675, 0.6674, 0.0518], ["Ga", 0.3344, 0.0006, 0.0518], ["Ga", 0.1667, 0.1669, 0.0522], ["Ga", 0.3303, 0.5, 0.0534], ["Ga", 0.5, 0.8326, 0.0527], ["Ga", 0.4992, 0.3298, 0.0534], ["Ga", 0.6683, 0.6688, 0.0549], ["Ga", 0.8333, 0.0024, 0.0518], ["Ga", 0.667, 0.1668, 0.0522], ["Ga", 0.8324, 0.4979, 0.0528], ["Ga", 0.0027, 0.8364, 0.0522], ["Ga", 0.9988, 0.3336, 0.0522], ["N", 0.0, 0.5, 0.0656], ["N", 0.1667, 0.8333, 0.0656], ["N", 0.0, 0.0, 0.0656], ["N", 0.1667, 0.3333, 0.0656], ["N", 0.3333, 0.6667, 0.0656], ["N", 0.3333, 0.1667, 0.0656], ["N", 0.5, 0.5, 0.0656], ["N", 0.6667, 0.8333, 0.0656], ["N", 0.5, 0.0, 0.0656], ["N", 0.6667, 0.3333, 0.0656], ["N", 0.8333, 0.6667, 0.0656], ["N", 0.8333, 0.1667, 0.0656], ["Ga", 0.0, 0.5, 0.1053], ["Ga", 0.1667, 0.8333, 0.1053], ["Ga", 0.0, 0.0, 0.1053], ["Ga", 0.1667, 0.3333, 0.1053], ["Ga", 0.3333, 0.6667, 0.1053], ["Ga", 0.3333, 0.1667, 0.1053], ["Ga", 0.5, 0.5, 0.1053], ["Ga", 0.6667, 0.8333, 0.1053], ["Ga", 0.5, 0.0, 0.1053], ["Ga", 0.6667, 0.3333, 0.1053], ["Ga", 0.8333, 0.6667, 0.1053], ["Ga", 0.8333, 0.1667, 0.1053], ["N", 0.1667, 0.6667, 0.1183], ["N", 0.3333, 1.0, 0.1183], ["N", 0.1667, 0.1667, 0.1183], ["N", 0.3333, 0.5, 0.1183], ["N", 0.5, 0.8333, 0.1183], ["N", 0.5, 0.3333, 0.1183], ["N", 0.6667, 0.6667, 0.1183], ["N", 0.8333, 1.0, 0.1183], ["N", 0.6667, 0.1667, 0.1183], ["N", 0.8333, 0.5, 0.1183], ["N", 0.0, 0.8333, 0.1183], ["N", 1.0, 0.3333, 0.1183], ["Ga", 0.1667, 0.6667, 0.158], ["Ga", 0.3333, 1.0, 0.158], ["Ga", 0.1667, 0.1667, 0.158], ["Ga", 0.3333, 0.5, 0.158], ["Ga", 0.5, 0.8333, 0.158], ["Ga", 0.5, 0.3333, 0.158], ["Ga", 0.6667, 0.6667, 0.158], ["Ga", 0.8333, 1.0, 0.158], ["Ga", 0.6667, 0.1667, 0.158], ["Ga", 0.8333, 0.5, 0.158], ["Ga", 0.0, 0.8333, 0.158], ["Ga", 1.0, 0.3333, 0.158], ["N", 0.0, 0.5, 0.171], ["N", 0.1667, 0.8333, 0.171], ["N", 0.0, 0.0, 0.171], ["N", 0.1667, 0.3333, 0.171], ["N", 0.3333, 0.6667, 0.171], ["N", 0.3333, 0.1667, 0.171], ["N", 0.5, 0.5, 0.171], ["N", 0.6667, 0.8333, 0.171], ["N", 0.5, 0.0, 0.171], ["N", 0.6667, 0.3333, 0.171], ["N", 0.8333, 0.6667, 0.171], ["N", 0.8333, 0.1667, 0.171], ["Ga", 0.0, 0.5, 0.2107], ["Ga", 0.1667, 0.8333, 0.2107], ["Ga", 0.0, 0.0, 0.2107], ["Ga", 0.1667, 0.3333, 0.2107], ["Ga", 0.3333, 0.6667, 0.2107], ["Ga", 0.3333, 0.1667, 0.2107], ["Ga", 0.5, 0.5, 0.2107], ["Ga", 0.6667, 0.8333, 0.2107], ["Ga", 0.5, 0.0, 0.2107], ["Ga", 0.6667, 0.3333, 0.2107], ["Ga", 0.8333, 0.6667, 0.2107], ["Ga", 0.8333, 0.1667, 0.2107], ["N", 0.1667, 0.6667, 0.2237], ["N", 0.3333, 1.0, 0.2237], ["N", 0.1667, 0.1667, 0.2237], ["N", 0.3333, 0.5, 0.2237], ["N", 0.5, 0.8333, 0.2237], ["N", 0.5, 0.3333, 0.2237], ["N", 0.6667, 0.6667, 0.2237], ["N", 0.8333, 1.0, 0.2237], ["N", 0.6667, 0.1667, 0.2237], ["N", 0.8333, 0.5, 0.2237], ["N", 0.0, 0.8333, 0.2237], ["N", 1.0, 0.3333, 0.2237], ["H", 0.3333, 1.0, 0.2443], ["H", 0.1667, 0.1667, 0.2443], ["H", 0.3333, 0.5, 0.2443], ["H", 0.5, 0.8333, 0.2443], ["H", 0.6667, 0.6667, 0.2443], ["H", 0.6667, 0.1667, 0.2443], ["H", 0.8333, 0.5, 0.2443], ["H", 0.0, 0.8333, 0.2443], ["H", 1.0, 0.3333, 0.2443], ["O", 0.5382, 0.976, 0.9651], ["O", 0.9928, 0.4764, 0.8074], ["O", 0.7798, 0.4513, 0.6613], ["N", 0.7027, 0.0419, 0.8179], ["O", 0.1732, 0.5649, 0.6581], ["O", 0.6996, 0.3181, 0.6061], ["O", 0.2023, 0.8605, 0.9613], ["O", 0.8986, 0.2178, 0.6591], ["La", 0.979, 0.4547, 0.8692], ["La", 0.9553, 0.2123, 0.813], ["O", 0.125, 0.8596, 0.6587], ["La", 0.7188, 0.2322, 0.6818], ["La", 0.8262, 0.7953, 0.7505], ["N", 0.2163, 0.6374, 0.8592], ["O", 0.5118, 0.5026, 0.6069], ["La", 0.6768, 0.8144, 0.8142], ["La", 0.269, 0.8814, 0.8746], ["O", 0.3076, 0.8306, 0.704], ["La", 0.9842, 0.2136, 0.9326], ["O", 0.1456, 0.0733, 0.7095], ["O", 0.2053, 0.2971, 0.9113], ["La", 0.7897, 0.499, 0.8145], ["O", 0.8573, 0.9264, 0.6424], ["O", 0.8398, 0.7294, 0.8272], ["La", 0.0931, 0.9888, 0.6249], ["La", 0.224, 0.5873, 0.7036], ["O", 0.7486, 0.3154, 0.8463], ["La", 0.2347, 0.6482, 0.8111], ["O", 0.9544, 0.2563, 0.7662], ["La", 0.1803, 0.6688, 0.935], ["La", 0.7081, 0.0657, 0.8679], ["O", 0.2097, 0.642, 0.7594], ["La", 0.3258, 0.2766, 0.6894], ["O", 0.795, 0.5322, 0.765], ["O", 0.1472, 0.1799, 0.6548], ["La", 0.1197, 0.9814, 0.9335], ["O", 0.3235, 0.1733, 0.9613], ["La", 0.421, 0.6133, 0.8707], ["La", 0.8103, 0.4287, 0.9337], ["O", 0.9623, 0.9983, 0.901], ["La", 0.2932, 0.8748, 0.7543], ["O", 0.5039, 0.9949, 0.6097], ["O", 0.1619, 0.3529, 0.9639], ["La", 0.4715, 0.0948, 0.9373], ["O", 0.4837, 0.5974, 0.9145], ["La", 0.3644, 0.4069, 0.9423], ["La", 0.0753, 0.9404, 0.808], ["La", 0.5284, 0.3195, 0.6294], ["O", 0.0179, 0.5836, 0.7112], ["O", 0.161, 0.8199, 0.6075], ["La", 0.7235, 0.0497, 0.7582], ["O", 0.8476, 0.6796, 0.6088], ["O", 0.405, 0.3842, 0.8585], ["O", 0.069, 0.7743, 0.9061], ["O", 0.6918, 0.7804, 0.9665], ["O", 0.4935, 0.0591, 0.8594], ["O", 0.0954, 0.9349, 0.8555], ["La", 0.9306, 0.0287, 0.684], ["O", 0.3942, 0.8562, 0.9123], ["O", 0.279, 0.8808, 0.8043], ["O", 0.0857, 0.8922, 0.7576], ["O", 0.6384, 0.8144, 0.7657], ["La", 0.5139, 0.0899, 0.8135], ["La", 0.6751, 0.6896, 0.6344], ["O", 0.6147, 0.999, 0.6643], ["La", 0.5732, 0.3062, 0.8739], ["O", 0.3587, 0.6557, 0.9619], ["O", 0.5121, 0.0636, 0.7641], ["O", 0.9852, 0.563, 0.9651], ["La", 0.9981, 0.6137, 0.6356], ["La", 0.1024, 0.3505, 0.636], ["La", 0.7044, 0.5311, 0.6972], ["O", 0.4343, 0.6233, 0.8208], ["O", 0.904, 0.9804, 0.7879], ["La", 0.7355, 0.0467, 0.6243], ["O", 0.0392, 0.4801, 0.6047], ["La", 0.0821, 0.8273, 0.7037], ["O", 0.4705, 0.1634, 0.6677], ["La", 0.3858, 0.3863, 0.8125], ["O", 0.6445, 0.8273, 0.6041], ["O", 0.8364, 0.2337, 0.9623], ["La", 0.5876, 0.3078, 0.7549], ["La", 0.1596, 0.1698, 0.8709], ["O", 0.7491, 0.2763, 0.7284], ["O", 0.3132, 0.1589, 0.6062], ["O", 0.4949, 0.3768, 0.7231], ["La", 0.8796, 0.7779, 0.8775], ["O", 0.6218, 0.3348, 0.9624], ["N", 0.8415, 0.7692, 0.7021], ["La", 0.9661, 0.4684, 0.7535], ["O", 0.8759, 0.0253, 0.7299], ["O", 0.5308, 0.4872, 0.6657], ["La", 0.0959, 0.1713, 0.7475], ["O", 0.9619, 0.2289, 0.8625], ["O", 0.6656, 0.2171, 0.9073], ["La", 0.3827, 0.9316, 0.6535], ["O", 0.9939, 0.039, 0.9623], ["O", 0.7832, 0.5228, 0.8866], ["O", 0.187, 0.3545, 0.7151], ["N", 0.5548, 0.3246, 0.8029], ["O", 0.3204, 0.1014, 0.9006], ["N", 0.1654, 0.1896, 0.8156], ["La", 0.5641, 0.8125, 0.9362], ["O", 0.0093, 0.4374, 0.9144], ["O", 0.6555, 0.8244, 0.8653], ["N", 0.9959, 0.1659, 0.5944]]}, "definitions": "The barrier for holes is the channel's valence edge less the insulator's, and that for electrons is the insulator's conduction edge less the channel's. By our own rule, the glass's valence edge passes over one filled level for every 20 anions, which in oxides usually puts it 0.2 to 0.7 eV under the highest, and with nitrogen can put it further. Its conduction edge passes over up to as many empty levels that are spread over fewer than ten atoms.", "notes_on_the_results": {"caveats": ["Half or more of this design's stacks partly crystallised, so its mean barriers aren't those of a wholly amorphous insulator."]}, "run_times": ["r²SCAN and HSE06 on the channel's crystal (4 atoms): 11 s on 16 vCPUs (Intel Xeon).", "melt, quench and vibrations of the glass with PET-MAD, 6 runs (90 atoms): 1,530 to 3,086 s each on 4 vCPUs (AMD EPYC).", "r²SCAN relaxation of the glass in the DFT code, 6 runs (90 atoms): 169 to 448 s each on 16 vCPUs (AMD EPYC, Intel Xeon).", "levels of the glass in the DFT code, once with HSE06 and twice with dielectric-dependent PBE0, 6 runs (90 atoms): 265 to 980 s each on 16 vCPUs (AMD EPYC, Intel Xeon).", "melt and quench of the insulator on the channel with PET-MAD, 10 runs (274 atoms): 891 to 1,240 s each on 16 vCPUs (Intel Xeon).", "r²SCAN relaxation of the stack in the DFT code, 10 runs (364 atoms): 626 to 1,572 s each on 16 vCPUs (Intel Xeon)."]}